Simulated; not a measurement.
{"formula": "Sr2Cu2ZnO2S2", "space_group": "I4/mmm", "property": "electronic permittivity and Born charges", "method": {"name": "HSE06 perturbation theory, with the ions held, on the structure from r²SCAN", "program": "dft", "known_error": "In our tests of HSE06 on 19 crystals without moments, the electronic permittivity was typically 2% from the measured one, and at worst 35% too low."}, "notes": ["Those differ slightly, which adds to the error of any difference between the runs, and can by itself fail a check.", "The indices and the reflectance, at normal incidence, hold well below the gap and above the vibrations, and the polarisability is by Clausius and Mossotti's relation. A single permittivity is a mean over directions, and the single index and the reflectance follow from the mean electronic permittivity. The principal indices are listed lowest first, and the birefringence is their spread.", "Tensors have x along a and y in the plane of a and b, and a Born tensor is that of the atom at its site's listed position, with a row for each direction of the field.", "The structure's stability wasn't tested in HSE06.", "The remaining notes are on the crystal's structure and ground state.", "r²SCAN puts Cu's and Ag's filled d levels too high, so such a compound's gap is typically 0.6 to 1.1 eV too narrow, and can close."], "caution": "Some of these results are doubtful; see the notes after them.", "structure": {"cell": {"a": 3.99, "c": 17.769}, "sites": [["Sr", "4e", 0, 0, 0.4081], ["Cu", "4d", 0, 0.5, 0.25], ["Zn", "2a", 0, 0, 0], ["O", "4c", 0, 0.5, 0], ["S", "4e", 0, 0, 0.1737]], "relaxed_in": "r²SCAN", "starting_structure": "a calculated one from the Materials Project"}, "values": {"electronic_permittivity": 5.41, "refractive_index": 2.33, "principal_refractive_indices": [2.284, 2.345, 2.345], "birefringence": 0.061, "reflectance_below_the_gap": 0.159, "electronic_polarisability_Å3_per_formula_unit": 20.1, "electronic_permittivity_tensor": [[5.5, 0, 0], [0, 5.5, 0], [0, 0, 5.22]], "born_charges_e": [{"site": "Sr", "mean": 2.7, "tensor": [[2.54, 0, 0], [0, 2.54, 0], [0, 0, 3.03]]}, {"site": "Cu", "mean": 0.84, "tensor": [[1.03, 0, 0], [0, 1.03, 0], [0, 0, 0.46]]}, {"site": "Zn", "mean": 2.36, "tensor": [[2.45, 0, 0], [0, 2.45, 0], [0, 0, 2.19]]}, {"site": "O", "mean": -2.58, "tensor": [[-2.37, 0, 0], [0, -2.76, 0], [0, 0, -2.62]]}, {"site": "S", "mean": -2.14, "tensor": [[-2.23, 0, 0], [0, -2.23, 0], [0, 0, -1.97]]}]}, "ground_state": {"method": "r²SCAN", "program": "dft", "energy_above_hull_meV_per_atom": 76, "magnetic_order": "none"}, "notes_on_the_results": {"notes": ["The field's k-mesh was a little too coarse. So HSE06's response is corrected by two thirds of the change that r²SCAN shows from that mesh to a converged one, since HSE06's electronic permittivity changed by about that share in our tests. Uncorrected, the mean electronic permittivity is 5.32.", "Where the gap without exact exchange is narrow or closed, as it is here, HSE06's electronic permittivity can be far off."]}, "run_times": {"this_property": ["HSE06 single point (9 atoms, 49 k-points): 9 s on 16 vCPUs (AMD EPYC).", "HSE06 DFPT permittivity and Born charges with their ground state (9 atoms, 49 k-points): 4.8 min on 16 vCPUs (AMD EPYC).", "r²SCAN DFPT permittivity and Born charges with their ground state (9 atoms, 49 k-points): 70 s on 4 vCPUs (AMD EPYC).", "r²SCAN DFPT permittivity and Born charges with their ground state (9 atoms, 100 k-points, further k-points of its own for the field's response): 36 s on 4 vCPUs (AMD EPYC).", "Together these used 87 vCPU-minutes."]}}